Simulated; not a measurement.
{"formula": "Ca3HfNb3N8", "space_group": "R-3m", "property": "plasma frequency and Fermi velocity", "method": {"name": "r²SCAN", "program": "The DFT code and BoltzTraP2 26.3.1", "known_error": "In our tests on 28 metals, its plasma frequencies missed the measured ones by 13% in the median and were mostly too high, most of all in the magnets Fe and FeSn, at 1.7 and 2.6 times the measured."}, "notes": ["BoltzTraP2 interpolated the bands from 146 irreducible k-points. The sums over the Fermi surface are at 300 K, without spin–orbit coupling. The plasma frequency is Drude's, unscreened. All electrons are taken to have one mean free path λ, which isn't calculated. Correlations that make electrons heavier are left out."], "structure": {"cell": {"a": 6.314, "c": 16.81}, "sites": [["Ca", "9d", 0.5, 0, 0.5], ["Hf", "3a", 0, 0, 0], ["Nb", "9e", 0.5, 0, 0], ["N", "6c", 0, 0, 0.2617], ["N", "18h", 0.164, 0.836, 0.5999]], "relaxed_in": "r²SCAN", "starting_structure": "a calculated one from the Alexandria database"}, "values": {"plasma_frequency_eV": 3.04, "rms_fermi_velocity_1e5_m_per_s": 5.25, "resistivity_times_mean_free_path_1e-16_ohm_m2": 28.1, "lowest_plasma_frequency_eV": 2.73, "highest_plasma_frequency_eV": 3.18, "resistivity_times_mean_free_path_along_best_axis_1e-16_ohm_m2": 26.2, "resistivity_times_mean_free_path_along_worst_axis_1e-16_ohm_m2": 32.9}, "ground_state": {"method": "r²SCAN", "program": "dft", "energy_above_hull_meV_per_atom": 60, "magnetic_order": "none"}, "notes_on_the_results": {"notes": ["The plasma frequency is 3.18 eV in the ab plane and 2.73 along c, with a root mean square of 3.04. On their own k-mesh, these sums have 0.17 states per eV and atom at the Fermi level.", "The resistivity times λ is 26.2 × 10⁻¹⁶ Ω m² in the ab plane and 32.9 along c, with a harmonic mean of 28.1."]}, "run_times": {"this_property": ["r²SCAN single point with band energies, 3 runs (15 atoms, 320 k-points): from 8 s (bands at 49 k-points) to 26 s (bands at 320 k-points) on 16 vCPUs (Intel Xeon), summing to 50 s.", "BoltzTraP2, band interpolation and Boltzmann transport, 2 runs (15 atoms, 3 bands): 3 s (49 irreducible k-points) and 4 s (146 irreducible k-points) on 4 vCPUs (Intel Xeon).", "Together these used 14 vCPU-minutes."]}}